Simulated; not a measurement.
{"fragment": "CH3", "formula": "CH3", "covered_by": "chd*, 3 in the cell, or 1.9 a nm²", "abbreviations": {"chd": "1,3-cyclohexadiene, C6H8"}, "face": "Ru(0001)", "about": "Part of a network of reactions for the thermal atomic layer deposition of Ru on itself. The slab was cut from the crystal at rev-vdW-DF2's lattice (a = 2.711, c = 4.276 Å), and is 6.4 Å thick, with its lowest 50% of atoms held. In rev-vdW-DF2's tests of this slab with Cl, CO and an adatom, a finer k-mesh than the energies' moved an energy of adsorption by up to 0.01 eV (0.5%), a wider cell (where the site was the same) by 0.01 eV (0.6%), and more held layers by 0.07 eV (3.3%), where the percentages are of those energies' mean size.", "method": "Plane-wave PAW DFT in our DFT code. rev-vdW-DF2 made the structures and vibrations, from starts that learned potentials proposed, and r²SCAN+rVV10, optB88-vdW and RPBE are single points on those structures. optB88-vdW is close kin to rev-vdW-DF2, so their agreement shows little. RPBE has no dispersion, so it binds large fragments too weakly, to the slab and to each other. A star marks what is adsorbed. Energies are electronic, with no zero-point energy unless they say so. PET-MAD ran with D3 dispersion. The slab is Ru100, with its lowest 50 atoms held, in a cell of 1.59 nm² by 22.5 Å, with a dipole correction. Its k-mesh is 2×2 shifted for structures and 3×3 shifted for energies, which are extrapolated from a Gaussian smearing of 0.2 eV. Each energy had a search for lower electronic states. rev-vdW-DF2's also tested for a magnet, and the other methods have spin only where it found one. In a bond or a structure the slab's atoms are marked (s) and the layer's (l), and z is from the slab's highest atom under the layer alone. Atoms count as bonded within 1.22 times the sum of their covalent radii plus 0.1 Å, and hollows of different stacking aren't told apart. Wavenumbers are with the slab held still, so by the reduced mass the stretch of a bond to one of its atoms is too low, by up to about half where that atom is much the lighter. The layer is held still too, so the stretch of a heavy atom's bond to one of its light atoms can be several times too low. The layer's copies are spectators, and whatever the equation names is added to them. Every structure has that same count, which stay whole on the slab but are arranged anew, and its energy is taken against the layer alone, as its own search arranged it, which needn't be the lowest way. What is added can squeeze the spectators into the rest of a small cell, which can cost more than on a wide face at this coverage. Only a metal atom that is added, bare or in a complex, may bond to spectators, and not if one of its ligands is their like. Any other bond to one counts as another species, and so as another step. Whether such a layer would form, or last at a process's temperature, isn't tested here.", "the_layer_alone_in_rev-vdW-DF2": {"copies_by_their_bonds": {"C to 1 Ru (×3); C to 2 Ru; H to 1 Ru": 3}}, "known_errors": ["Against 9 binding energies of H, O and small molecules on Ru, Rh and Ir, derived from measurements, the mean absolute error was 0.33 eV (29% of the mean size) in rev-vdW-DF2, 0.49 (43%) in r²SCAN+rVV10, 0.33 (29%) in optB88-vdW and 0.29 (25%) in RPBE. In rev-vdW-DF2, all of them were too strong. RPBE's error is mostly that of NH₃ and two alkanes, which it binds too weakly or not at all. In rev-vdW-DF2, 7 differences between them of over 0.2 eV (0.61 on average) were 25% off, and 100% had the right sign. So rev-vdW-DF2 missed our pass mark (0.2 eV and 25%, with differences under 50% off and 85% right in sign). Trends between faces are barely tested. No measured case had a halogen, a precursor or a large ligand, or was on Mo or a compound.", "That check is of clean faces. Among spectators only two values were checked, water's binding among O on Ru and CO's barrier to burning among O on Rh (with 0.44 of a layer, against the measured 0.5), and the mean absolute error was 0.18 eV (20% of the mean size) in rev-vdW-DF2, 0.33 (37%) in r²SCAN+rVV10, 0.18 (21%) in optB88-vdW and 0.27 (30%) in RPBE. These are too few for a pass.", "A lower arrangement may exist. A fragment that is no step's reactant has seldom had such a start.", "Of 161 random states and tops on covered faces, a search twice as long from another seed found one lower by over 0.1 eV for 29 (18%), by 1.12 eV at most, and only a higher one for 25. It found one for 1 of the 2 that had none.", "In 14 random cases with no spin in the narrower cells, VASP's r²SCAN+rVV10 gave the saddles' heights over their two ends within 0.008 eV of this program's on average (1.0% of their mean size), and 0.04 eV at worst."], "search": "The learned potential PET-MAD relaxed 73 starts, and then 32 changes to the lowest. Some were set aside, as a spectator broke up (8 starts); it bonded to a spectator (4 starts). Another learned potential relaxed the lowest again. DFT relaxed 4 of the proposed structures.", "reaction": "CH3(g) → CH3*", "its_energy_eV": {"covered": {"rev-vdW-DF2": -2.3, "r²SCAN+rVV10": -2.26, "optB88-vdW": -2.17, "RPBE": -1.56, "range": "0.74 eV, 36% of their mean size (0.13 eV without RPBE)", "signs": "agree"}, "clean": {"rev-vdW-DF2": -2.48, "r²SCAN+rVV10": -2.46, "optB88-vdW": -2.33, "RPBE": -1.78}}, "rise_from_the_clean_face_eV": {"rev-vdW-DF2": 0.19, "r²SCAN+rVV10": 0.21, "optB88-vdW": 0.16, "RPBE": 0.22, "range": "0.06 eV, 31% of their mean size (0.05 eV without RPBE)", "signs": "agree"}, "in_rev-vdW-DF2": {"bonded": "C to 3 Ru", "bonded_on_the_clean_face": "C to 3 Ru", "bonds_to_the_slab_Å": {"C1–Ru(s)": [2.3, 2.3, 2.31]}, "own_bonds_Å": {"C1–H2": 1.12, "C1–H3": 1.12, "C1–H4": 1.12}, "bader_charge_e": -0.34, "bader_charges_e": {"C1": -0.39, "H2": 0.03, "H3": 0.01, "H4": 0.01}, "work_function_eV": {"the_layer_alone": 3.68, "with_it": 3.56}, "wavenumbers_cm-1": "219 225 355 408 454 469 1138 1284 1294 2713 2759 2776", "to_the_nearest_spectators_Å": ["H3–H(l) 2.37", "H4–H(l) 2.58", "H3–H(l) 3.77"], "structure_Å": "C1 0.00 0.00 1.59; H2 -0.90 0.52 2.02; H3 -0.01 -1.03 2.02; H4 0.90 0.52 2.01; Ru(s) -0.02 -1.53 -0.14; Ru(s) -1.35 0.78 -0.11; Ru(s) 1.31 0.78 -0.14; H(l) 1.74 -2.56 2.48; H(l) 3.05 1.88 2.43; H(l) -3.05 -3.23 2.42"}, "notes": ["Some of the clean face's values are from a cell of another width."], "run_times": ["a search for a fragment's layers with the learned potential PET-MAD (226 atoms): 4,389 s on 16 vCPUs (AMD EPYC).", "anneals by molecular dynamics, and relaxations with a learned potential, and not DFT (142 atoms): 111 s on one shared H100.", "relaxations with a learned potential, and not DFT, 2 runs (142 to 146 atoms): 1 to 2 s each on one shared H100.", "rev-vdW-DF2 relaxation of a slab in our DFT code, 8 runs (142 to 146 atoms): 220 to 524 s each on 16 vCPUs (AMD EPYC, Intel Xeon).", "rev-vdW-DF2 single point on a slab in our DFT code, with a search for lower electronic states, 4 runs (142 to 146 atoms): 122 to 1,521 s each on 16 vCPUs (AMD EPYC, Intel Xeon).", "a search for a fragment's poses with the learned potential PET-MAD (104 atoms): 128 s on 16 vCPUs (AMD EPYC).", "a search for a fragment's poses among spectators with the learned potential PET-MAD (146 atoms): 478 s on 16 vCPUs (Intel Xeon).", "r²SCAN+rVV10 single point on a slab in our DFT code, with a search for lower electronic states, 2 runs (142 to 146 atoms): 322 to 384 s each on 16 vCPUs (AMD EPYC).", "optB88-vdW single point on a slab in our DFT code, with a search for lower electronic states, 2 runs (142 to 146 atoms): 143 to 364 s each on 16 vCPUs (Intel Xeon).", "RPBE single point on a slab in our DFT code, with a search for lower electronic states, 2 runs (142 to 146 atoms): 80 to 170 s each on 16 vCPUs (AMD EPYC, Intel Xeon).", "rev-vdW-DF2 force constants of an adsorbate by finite differences in our DFT code (146 atoms): 2,864 s on 16 vCPUs (Intel Xeon)."]}